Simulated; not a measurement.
{"material": "amorphous SiO₂/largely crystalline HfO₂ with an oxide layer of 75% Nb and 25% Te", "family": "dipole layers between amorphous silica and largely crystalline hafnia", "design": {"dopant": "Te", "codopant": "Nb", "share": 75}, "added_cations_1e14_per_cm2": {"Nb": 5.44, "Te": 1.81}, "method": "Learned potentials made this structure. NEP89 quenched the two films, and PET-MAD relaxed them, and then, with every mass set to 25 u, melted the middle of the stack at 5000 K, held it at 3200 K for 4.5 ps, cooled it to 1400 K in 9 ps and then to 100 K, and relaxed it. r²SCAN at 500 eV (PAW, Γ point, dipole correction) then relaxed it for up to 12 steps, towards 0.12 eV/Å. Atoms tagged 0 stayed where the potentials put them, and those tagged 2 moved as one body. The undoped stacks' and crystalline oxides' values were calculated beforehand in the DFT code, with the same PAW files. A threshold shift is the vacuum step of a blank, which is the same stack with a layer of HfO₂, less this stack's.", "check_against_measurements": "This method missed its check: for six elements, differences between mean shifts were 0.32 V off, where 0.25 was allowed and predicting no change gives 0.44. That supports a large change's direction, and not its size. The other quantities are unchecked. No measured shift was compared for Nb. No measured shift was compared for Te.", "limits": "There is no silicon channel, gate metal or fixed charge, and the layer was put at the interface by hand. The potentials have no explicit long-range electrostatics. PET-MAD's energies favour large dipoles more than r²SCAN's do, so it probably exaggerates differences between layers. The slab's free faces can set its gap. The melt's height is fixed by an assumed volume for each oxide, which the added thickness mostly repeats.", "note": "This is one small glass. Its step scatters from glass to glass by 0.6 to 1.2 V, depending on the layer, so only the mean of many is a prediction. A state's shares are as the DFT code divides it among the atoms, and another division would give other shares.", "zero_of_the_shifts": "The blank only adds HfO₂ to HfO₂, which should shift nothing, yet its vacuum step lies 0.26 ± 0.05 V from that of the stack with no layer, for an unknown cause. So the zero of these shifts is unsure by about that much, and those from the blank were mostly more negative than the measured ones.", "threshold_shift_of_all_cells_V": {"mean": -0.487, "standard_error": 0.064, "cells": 126, "mean_from_the_stack_with_no_layer": -0.21}, "r2SCAN": {"vacuum_step_hafnia_less_silica_eV": -2.246, "slab_gap_eV": 3.61, "highest_filled_state_shares": {"O": 0.76, "Si": 0.01, "Hf": 0.01, "Nb": 0.03, "Te": 0.19}, "lowest_empty_state_shares": {"O": 0.32, "Si": 0.0, "Hf": 0.07, "Nb": 0.6, "Te": 0.0}, "threshold_shift_V": 0.877, "largest_force_left_eV_per_angstrom": 0.025, "dopants": {"Nb": {"effective_coordination_number": 4.41, "oxygen_bond_angstrom": 1.896, "share_of_its_oxygens_on_Si": 0.15, "share_of_its_oxygens_on_Hf": 0.67}, "Te": {"effective_coordination_number": 3.78, "oxygen_bond_angstrom": 1.947, "share_of_its_oxygens_on_Si": 0.38, "share_of_its_oxygens_on_Hf": 0.25}}, "Si_O_Si_bridges": 43, "oxygens_on_one_Si": 11, "O_O_bonds": 0}, "structure_from_the_learned_potentials": {"cell_angstrom": [10.5, 10.5, 30.0], "elements": "O O Si O O O O Si Si O O Si O O O Si O O Si Si Si O O Si O O O Si O O Si Si O O O O O Si Si O O O Si Si O O Si O O Si O O O O O O O O O Si O Si Si O O O O Si Si O O Si Hf O O O Hf Hf O O O Hf O Hf O Hf Hf O O Hf Hf O O O O Hf O O O O Hf Hf O Hf Hf O O O O O O O O O Hf Hf Hf Hf O O O O O Hf O O Hf O O O O Hf O O O Hf Hf O O O Hf O O O O Nb O O O O O O Nb Te O Nb Nb O O O O O Te O Nb O O O O O Nb", "tags": "100010111010110001101101111100110011101101010001000101011110010100001000112212121111212222222122211212122112112211121222122111111112122211221221111111111111111111111111111", "positions_angstrom": [[9.726, 1.641, 11.247], [0.514, 7.755, 8.099], [7.578, 5.099, 6.138], [5.448, 2.96, 7.492], [3.577, 7.712, 10.138], [6.96, 9.418, 5.92], [5.753, 4.775, 11.942], [9.057, 1.689, 12.739], [3.24, 9.283, 9.976], [1.35, 4.02, 5.553], [1.809, 1.62, 13.799], [0.034, 3.964, 6.538], [0.034, 9.702, 10.622], [0.84, 9.234, 13.372], [3.249, 5.728, 5.784], [6.077, 6.374, 8.391], [7.47, 6.648, 5.564], [9.95, 6.222, 9.972], [9.444, 0.347, 10.292], [3.808, 7.034, 6.548], [4.337, 4.212, 11.372], [9.586, 2.955, 13.552], [5.039, 7.69, 5.719], [6.764, 0.613, 11.568], [7.993, 6.041, 11.751], [7.958, 10.33, 10.762], [5.88, 1.454, 10.498], [6.413, 6.187, 11.534], [6.71, 7.757, 7.824], [0.316, 5.029, 7.729], [5.245, 0.705, 9.206], [0.99, 8.953, 11.736], [4.504, 6.445, 7.922], [2.979, 3.756, 7.625], [7.438, 1.69, 12.574], [2.425, 9.713, 11.31], [5.516, 2.135, 20.846], [4.164, 3.02, 8.449], [9.575, 6.386, 11.545], [5.86, 10.059, 12.394], [4.05, 3.232, 5.301], [1.97, 5.88, 9.398], [5.555, 2.891, 5.886], [1.889, 8.877, 19.829], [9.461, 0.794, 8.732], [3.743, 1.508, 8.857], [9.966, 0.881, 7.202], [4.74, 9.795, 9.734], [0.534, 10.145, 6.89], [2.902, 4.169, 6.033], [2.411, 9.718, 8.629], [6.155, 6.379, 9.967], [6.595, 4.036, 5.373], [3.303, 5.463, 11.586], [0.008, 2.388, 6.926], [6.553, 8.417, 17.204], [5.795, 7.413, 12.393], [10.229, 5.295, 12.607], [1.431, 7.372, 11.503], [0.559, 6.25, 8.74], [9.084, 4.483, 5.972], [6.009, 8.733, 13.305], [1.488, 8.949, 7.543], [4.463, 3.876, 9.788], [8.576, 0.774, 6.392], [6.12, 1.372, 5.71], [6.996, 5.216, 7.673], [7.029, 0.372, 6.646], [2.6, 6.581, 10.701], [2.605, 8.134, 6.657], [6.599, 0.377, 8.271], [6.583, 7.89, 6.2], [9.567, 2.9, 17.242], [8.49, 7.166, 19.013], [6.536, 5.527, 24.691], [1.617, 0.279, 22.885], [1.816, 1.904, 19.272], [2.728, 9.026, 23.167], [2.341, 2.016, 17.256], [9.394, 3.777, 22.687], [9.806, 4.278, 15.77], [7.299, 5.519, 19.101], [3.601, 0.792, 19.087], [9.887, 3.798, 20.605], [4.093, 2.029, 24.655], [10.458, 10.245, 17.357], [0.141, 0.275, 24.272], [4.147, 0.279, 22.691], [9.342, 2.028, 24.646], [2.731, 2.028, 23.176], [7.978, 5.526, 23.163], [9.34, 5.531, 24.642], [6.537, 9.022, 24.692], [0.671, 3.655, 18.445], [1.284, 2.027, 24.699], [5.392, 0.273, 24.276], [4.144, 3.776, 22.692], [8.302, 9.063, 21.022], [9.432, 6.74, 14.642], [6.863, 3.774, 22.884], [4.259, 7.35, 20.506], [5.391, 7.274, 24.27], [9.723, 9.245, 15.718], [5.392, 3.775, 24.277], [7.979, 2.026, 23.169], [5.526, 8.954, 20.646], [1.438, 6.074, 17.207], [1.614, 3.777, 22.886], [3.605, 5.476, 21.052], [2.982, 9.257, 21.026], [9.391, 7.275, 22.68], [6.864, 0.275, 22.882], [8.21, 5.486, 21.038], [4.399, 9.832, 17.132], [6.845, 2.273, 19.042], [0.139, 3.776, 24.275], [7.082, 8.85, 19.15], [2.728, 5.528, 23.169], [1.283, 5.529, 24.693], [9.395, 0.28, 22.684], [5.753, 6.441, 15.388], [4.142, 7.274, 22.685], [6.536, 2.023, 24.696], [4.699, 0.319, 20.632], [8.244, 1.852, 20.817], [0.313, 5.531, 20.62], [9.488, 0.343, 20.454], [10.284, 1.354, 18.621], [9.482, 0.356, 13.571], [4.133, 1.31, 15.2], [3.0, 2.094, 21.104], [0.139, 7.276, 24.267], [0.392, 2.025, 20.845], [1.61, 7.277, 22.875], [4.094, 9.024, 24.642], [7.978, 9.025, 23.161], [3.42, 2.851, 14.202], [5.303, 2.415, 17.624], [6.862, 7.276, 22.874], [1.285, 9.023, 24.692], [9.651, 7.126, 20.648], [9.343, 9.027, 24.637], [4.092, 5.529, 24.647], [8.931, 9.791, 18.688], [6.397, 0.304, 19.279], [5.549, 4.805, 16.203], [0.461, 8.664, 20.581], [5.837, 6.892, 19.362], [3.033, 3.663, 19.171], [1.62, 10.079, 16.003], [5.852, 4.174, 19.67], [7.14, 4.813, 17.213], [9.34, 8.451, 14.071], [4.891, 8.112, 16.34], [8.582, 3.79, 19.062], [4.228, 3.668, 20.6], [4.034, 1.163, 17.05], [2.724, 7.629, 19.243], [10.279, 1.356, 16.045], [4.099, 5.144, 17.302], [2.404, 4.067, 15.432], [7.508, 8.691, 13.911], [9.038, 4.749, 14.1], [5.0, 8.9, 14.574], [0.775, 0.393, 14.593], [7.904, 1.93, 17.42], [9.675, 7.911, 12.143], [3.822, 3.014, 12.281], [1.451, 10.062, 18.82], [5.222, 3.696, 14.789], [2.188, 4.542, 17.266]]}, "structure_after_r2SCAN": {"cell_angstrom": [10.5, 10.5, 30.0], "elements": "O O Si O O O O Si Si O O Si O O O Si O O Si Si Si O O Si O O O Si O O Si Si O O O O O Si Si O O O Si Si O O Si O O Si O O O O O O O O O Si O Si Si O O O O Si Si O O Si Hf O O O Hf Hf O O O Hf O Hf O Hf Hf O O Hf Hf O O O O Hf O O O O Hf Hf O Hf Hf O O O O O O O O O Hf Hf Hf Hf O O O O O Hf O O Hf O O O O Hf O O O Hf Hf O O O Hf O O O O Nb O O O O O O Nb Te O Nb Nb O O O O O Te O Nb O O O O O Nb", "tags": "100010111010110001101101111100110011101101010001000101011110010100001000112212121111212222222122211212122112112211121222122111111112122211221221111111111111111111111111111", "positions_angstrom": [[9.81, 1.631, 11.23], [0.514, 7.755, 8.099], [7.578, 5.099, 6.138], [5.448, 2.96, 7.492], [3.604, 7.712, 10.081], [6.96, 9.418, 5.92], [5.875, 4.802, 11.907], [9.179, 1.692, 12.734], [3.244, 9.283, 9.972], [1.35, 4.02, 5.553], [2.112, 1.658, 13.734], [0.034, 3.964, 6.538], [0.078, 9.683, 10.571], [0.959, 9.179, 13.358], [3.249, 5.728, 5.784], [6.077, 6.374, 8.391], [7.47, 6.648, 5.564], [9.969, 6.225, 9.972], [9.497, 0.338, 10.278], [3.808, 7.034, 6.548], [4.461, 4.246, 11.333], [9.676, 2.982, 13.531], [5.039, 7.69, 5.719], [6.84, 0.633, 11.561], [8.1, 6.101, 11.791], [8.017, 10.329, 10.763], [5.94, 1.472, 10.501], [6.526, 6.225, 11.524], [6.71, 7.757, 7.824], [0.316, 5.029, 7.729], [5.261, 0.719, 9.224], [0.972, 8.866, 11.7], [4.504, 6.445, 7.922], [2.979, 3.756, 7.625], [7.558, 1.655, 12.598], [2.421, 9.651, 11.312], [6.069, 2.216, 20.716], [4.164, 3.02, 8.449], [9.678, 6.418, 11.551], [5.924, 10.085, 12.38], [4.05, 3.232, 5.301], [1.985, 5.862, 9.367], [5.555, 2.891, 5.886], [2.473, 8.952, 19.698], [9.461, 0.794, 8.732], [3.743, 1.508, 8.857], [9.966, 0.881, 7.202], [4.737, 9.826, 9.775], [0.534, 10.145, 6.89], [2.902, 4.169, 6.033], [2.411, 9.718, 8.629], [6.222, 6.407, 9.966], [6.595, 4.036, 5.373], [3.412, 5.478, 11.541], [0.008, 2.388, 6.926], [6.993, 8.513, 17.131], [5.92, 7.443, 12.399], [10.35, 5.33, 12.61], [1.477, 7.298, 11.467], [0.559, 6.25, 8.74], [9.084, 4.483, 5.972], [6.183, 8.773, 13.276], [1.488, 8.949, 7.543], [4.533, 3.891, 9.759], [8.576, 0.774, 6.392], [6.12, 1.372, 5.71], [6.996, 5.216, 7.673], [7.029, 0.372, 6.646], [2.662, 6.558, 10.644], [2.605, 8.134, 6.657], [6.599, 0.377, 8.271], [6.583, 7.89, 6.2], [10.046, 2.945, 17.122], [9.032, 7.219, 18.885], [7.149, 5.584, 24.574], [2.23, 0.336, 22.768], [2.352, 1.938, 19.169], [3.341, 9.083, 23.05], [2.82, 2.009, 17.154], [10.007, 3.834, 22.57], [10.19, 4.343, 15.659], [7.845, 5.578, 18.964], [4.155, 0.868, 18.983], [10.425, 3.844, 20.459], [4.707, 2.086, 24.539], [10.935, 10.305, 17.259], [0.755, 0.333, 24.156], [4.76, 0.337, 22.574], [9.956, 2.086, 24.53], [3.344, 2.086, 23.059], [8.591, 5.583, 23.047], [9.954, 5.589, 24.526], [7.15, 9.079, 24.575], [1.154, 3.7, 18.381], [1.898, 2.084, 24.582], [6.006, 0.33, 24.159], [4.758, 3.833, 22.575], [8.888, 9.104, 20.924], [9.559, 6.801, 14.637], [7.476, 3.832, 22.768], [4.829, 7.417, 20.387], [6.004, 7.331, 24.153], [9.979, 9.315, 15.738], [6.005, 3.832, 24.16], [8.593, 2.083, 23.052], [6.091, 9.02, 20.532], [1.823, 6.176, 17.247], [2.227, 3.834, 22.769], [4.145, 5.547, 20.932], [3.547, 9.329, 20.91], [10.005, 7.333, 22.563], [7.477, 0.332, 22.765], [8.778, 5.524, 20.907], [4.851, 9.892, 17.046], [7.346, 2.356, 18.883], [0.752, 3.834, 24.158], [7.629, 8.913, 19.04], [3.341, 5.586, 23.053], [1.897, 5.586, 24.576], [10.009, 0.338, 22.568], [6.189, 6.51, 15.36], [4.755, 7.331, 22.569], [7.15, 2.08, 24.579], [5.268, 0.393, 20.512], [8.812, 1.937, 20.727], [0.86, 5.571, 20.5], [10.034, 0.43, 20.352], [10.777, 1.42, 18.518], [9.718, 0.405, 13.574], [4.534, 1.354, 15.082], [3.573, 2.148, 20.995], [0.752, 7.333, 24.15], [0.95, 2.07, 20.747], [2.224, 7.334, 22.758], [4.707, 9.082, 24.525], [8.591, 9.083, 23.045], [3.706, 2.906, 14.188], [5.799, 2.51, 17.485], [7.475, 7.333, 22.757], [1.899, 9.081, 24.575], [10.205, 7.171, 20.519], [9.956, 9.084, 24.52], [4.705, 5.586, 24.53], [9.456, 9.847, 18.62], [6.955, 0.383, 19.178], [5.942, 4.863, 16.137], [1.072, 8.627, 20.436], [6.399, 6.944, 19.276], [3.538, 3.714, 19.066], [1.967, 10.046, 15.842], [6.365, 4.26, 19.549], [7.575, 4.847, 17.11], [9.524, 8.523, 14.115], [5.301, 8.14, 16.35], [9.084, 3.826, 18.927], [4.763, 3.735, 20.482], [4.534, 1.222, 16.927], [3.359, 7.759, 19.067], [10.723, 1.398, 15.948], [4.522, 5.282, 17.246], [2.702, 4.142, 15.428], [7.707, 8.8, 13.828], [9.221, 4.783, 14.103], [5.235, 8.892, 14.593], [1.083, 0.395, 14.461], [8.398, 1.97, 17.274], [9.823, 7.958, 12.125], [3.993, 3.05, 12.268], [1.967, 10.168, 18.754], [5.501, 3.795, 14.724], [2.61, 4.663, 17.246]]}, "run_times": ["melt and quench of 2 cells with the learned potential PET-MAD, 64 runs (171 atoms): 3,088 to 7,959 s each on 4 vCPUs (AMD EPYC, Intel Xeon).", "r²SCAN relaxation, 128 runs (171 atoms): 127 to 1,144 s each on 16 vCPUs (AMD EPYC, Intel Xeon).", "HSE06 single point, 4 runs (171 atoms): 452 to 833 s each on 16 vCPUs (AMD EPYC, Intel Xeon)."]}